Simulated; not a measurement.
{"formula": "Bi2Sn5S8", "space_group": "P-3m1", "property": "plasma frequency and Fermi velocity", "method": {"name": "r²SCAN+rVV10", "program": "The DFT code and BoltzTraP2 26.3.1", "known_error": "In our tests on 28 metals, its plasma frequencies missed the measured ones by 13% in the median and were mostly too high, most of all in the magnets Fe and FeSn, at 1.7 and 2.6 times the measured."}, "caution": "Some of these results are doubtful; see the notes after them.", "values": {"plasma_frequency_eV": null, "rms_fermi_velocity_1e5_m_per_s": null, "resistivity_times_mean_free_path_1e-16_ohm_m2": null}, "structure": {"cell": {"a": 4.063, "c": 26.067}, "sites": [["Bi", "2c", 0, 0, 0.3942], ["Sn", "1a", 0, 0, 0], ["Sn", "2d", "1/3", "2/3", 0.1293], ["Sn", "2d", "1/3", "2/3", 0.741], ["S", "2c", 0, 0, 0.1935], ["S", "2d", "1/3", "2/3", 0.3223], ["S", "2d", "1/3", "2/3", 0.5524], ["S", "2d", "1/3", "2/3", 0.9355]], "relaxed_in": "r²SCAN+rVV10", "starting_structure": "a calculated one, made by putting other elements into a structure from the Materials Project or the Crystallography Open Database and relaxing it with the learned potential PET-OMat"}, "ground_state": {"method": "r²SCAN+rVV10", "program": "dft", "energy_above_hull_meV_per_atom": 72, "magnetic_order": "none"}, "notes_on_the_results": {"notes": ["BoltzTraP2 interpolated the bands from 415 irreducible k-points. The sums over the Fermi surface are at 300 K, without spin–orbit coupling. The plasma frequency is Drude's, unscreened. All electrons are taken to have one mean free path λ, which isn't calculated. Correlations that make electrons heavier are left out. The figures below failed a check, so they are only a guide, and aren't given as values.", "The plasma frequency is 0.22 eV in the ab plane and 0.13 along c, with a root mean square of 0.19. The root-mean-square velocity is 2.28 × 10⁵ m/s. On their own k-mesh, these sums have 0.007 states per eV and atom at the Fermi level.", "The resistivity times λ is 2700 × 10⁻¹⁶ Ω m² in the ab plane and 6000 along c, with a harmonic mean of 3300. A product of over 999 isn't given as a value, since it is only rough, and the k-mesh's noise can make it far too low.", "With under 0.02 states per eV and atom at the Fermi level the sums are unsure, since the k-meshes may miss or misjudge such small pockets of carriers. The valence and conduction bands overlap by next to nothing, if at all, so the number of carriers depends strongly on the temperature.", "A plasma frequency under 0.2 eV may be mostly the k-mesh's noise.", "The remaining notes are on the crystal's structure and ground state.", "The ground state's bands, in r²SCAN+rVV10, touch or overlap only slightly, and that functional can close a real gap.", "Spin–orbit coupling takes the ground state's density of states at the Fermi level from 0.01 to 0.06 per eV per atom."]}, "run_times": {"this_property": ["r²SCAN+rVV10 single point with band energies, 7 runs (15 atoms, 144 k-points): from 8 s (bands at 38 k-points) to 33 s (bands at 415 k-points) on 16 vCPUs (AMD EPYC), summing to 2.7 min.", "BoltzTraP2, band interpolation and Boltzmann transport, 4 runs (15 atoms, 3 bands): from 2 s (38 irreducible k-points) to 3 s (415 irreducible k-points) on 4 vCPUs (AMD EPYC), summing to 9 s.", "Together these used 44 vCPU-minutes."]}}